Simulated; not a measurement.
{"formula": "Sn2VF6", "space_group": "P-3m1", "property": "relaxed structure and formation energy", "method": {"name": "r²SCAN+U (U = 1 eV on V)", "program": "dft", "known_error": "On oxides and halides with a U in our tests, it missed measured formation enthalpies by 0.03 eV per atom and volumes by 1% on average. Its competing phases and elements may have used any of our builds. Put on one zero, their energies agreed within 0.13 meV per atom in nine of ten, but about one magnetic run in fifty ended in another state."}, "notes": ["A learned potential took the relaxation's first steps, and DFT finished it. No distortion of lower symmetry was looked for, except any that an order of spins or orbitals brings, so the crystal may be unstable against one.", "The values with spin–orbit coupling rest on a further run, with no atom moved and the spins started along c. All the others leave it out.", "The hull is built from a list of measured and predicted phases of these elements, in the same method. Most of those were relaxed by a learned potential and then loosely by DFT, which in a few left the potential's cell as it was.", "The energies of the metals with a U, and of O₂, F₂ and Cl₂, each have a shift that is fitted to measured formation enthalpies.", "In our tests on fluorides of Cr and Co, the method favoured the metal's higher valence by about 0.2 eV per metal atom, which bears on the energy above the hull.", "The formation energy is relative to grey Sn, V's fitted energy and F₂'s fitted energy.", "Our list of phases has no other structure of this formula, so none was compared.", "Its gap is called direct or indirect in the zone of the magnetic cell, which is twice as large as the crystal's primitive cell and folds its bands.", "In our tests on five chlorides and bromides, the gap in r²SCAN with a U was up to 1.5 eV too narrow. We have tested no fluoride, whose gap may be several eV too narrow.", "r²SCAN+U can choose the wrong magnetic order, or give one to a crystal that really has none."], "caution": "Some of these results are doubtful; see the notes after them.", "structure": {"cell": {"a": 5.994, "c": 4.508}, "sites": [["Sn", "2d", "1/3", "2/3", 0.473], ["V", "1a", 0, 0, 0], ["F", "6i", 0.1735, 0.8265, 0.7575]], "relaxed_in": "r²SCAN+U (U = 1 eV on V)", "before_relaxation": {"source": "a calculated one from the Alexandria database", "space_group": "P-3", "cell": {"a": 6.006, "c": 4.237}, "sites": [["Sn", "2d", "1/3", "2/3", 0.3803], ["V", "1a", 0, 0, 0], ["F", "6g", 0.0958, 0.3505, 0.749]]}}, "values": {"formation_energy_eV_per_atom": -2.527, "energy_above_hull_meV_per_atom": 103, "band_gap_eV": 1.42, "gap_is_direct": false, "least_direct_gap_eV": 1.44, "density_g_per_cm3": 4.76, "volume_Å3_per_atom": 15.58, "magnetic_order": "antiferromagnetic", "kind_of_order_is_decided_in_this_method": true, "net_moment_μB_per_formula_unit": 0.0, "formation_energy_with_spin_orbit_eV_per_atom": -2.52, "band_gap_with_spin_orbit_eV": 1.41, "dimensions_of_bonding": 2, "is_polar": false, "nearest_neighbours_Å": {"Sn–F": 2.1, "V–F": 2.11}, "neighbours": {"Sn": "3 F at 2.10 Å [SnF₃ trigonal pyramid]", "V": "6 F at 2.11 Å [VF₆ octahedron, angles 84 to 96°]", "F": "1 Sn at 2.10 Å and 1 V at 2.11 Å (Sn–F–V 174°)"}, "shortest_distances_of_other_pairs_Å": {"Sn–Sn": 3.47}, "lowest_mixture_of_other_formulas": [{"formula": "SnF2", "space_group": "Pbcn", "share_of_atoms": 0.5, "formation_energy_eV_per_atom": -2.42, "structure_is_from": "our own calculations"}, {"formula": "VF3", "space_group": "R-3c", "share_of_atoms": 0.444, "formation_energy_eV_per_atom": -3.193, "structure_is_from": "the Materials Project"}, {"formula": "Sn", "share_of_atoms": 0.056}], "energy_above_that_mixture_meV_per_atom": 103}, "notes_on_the_results": {"notes": ["The crystal's relaxation moved far from the starting structure.", "The crystal's relaxation began in space group P-3 with 9 atoms in the primitive cell, and ended within 0.03 Å of the higher symmetry of space group P-3m1.", "Through its 3 F, Sn shares corners with 3 V. Through its 6 F, V shares corners with 6 Sn.", "The strongest bonds, judged by their lengths, form layers, and the shortest contact between those is F–F at 2.94 Å.", "The SnF₂ in the mixture lies 4 meV per atom below a measured form, which is in space group C2/c (COD 1523455).", "Occupations of the d shells' natural orbitals, out of 1 for each spin, with U = 1 eV on V: V, majority 0.99 × 3, 0.10 × 2 and minority 0.09 × 2, 0.03 × 3."]}, "run_times": {"relaxation_and_ground_state": ["The learned potential PET-OMat, first guess at the structure, which DFT may not use (9 atoms): 9 s on 4 vCPUs (Intel Xeon).", "r²SCAN+U single point, 5 runs: from 6 s (9 atoms, 80 k-points, light settings) to 12 s (18 atoms, 36 k-points, spin-polarised, light settings) on 4 vCPUs (Intel Xeon), summing to 47 s.", "r²SCAN+U single point, 2 runs (18 atoms, spin-polarised, light settings): 5 s (40 k-points) and 6 s (36 k-points) on 16 vCPUs (AMD EPYC).", "r²SCAN+U relaxation (9 atoms, 72 k-points, spin-polarised, 12 steps): 39 s on 4 vCPUs (Intel Xeon).", "r²SCAN+U relaxation, 5 runs (spin-polarised): from 4 s (9 atoms, 80 k-points, 2 steps) to 22 s (9 atoms, 392 k-points, 2 steps) on 16 vCPUs, summing to 48 s.", "r²SCAN+U single point with band energies, 2 runs (18 atoms, 196 k-points, spin-polarised): 13 s (bands at 15 k-points) and 15 s (bands at 40 k-points) on 16 vCPUs (AMD EPYC).", "r²SCAN+U single point with band energies (18 atoms, 24 k-points, bands at 9 k-points, spin-polarised): 27 s on 4 vCPUs (Intel Xeon).", "r²SCAN+U+SOC single point with band energies (18 atoms, 24 k-points, bands at 9 k-points): 15 s on 16 vCPUs (Intel Xeon).", "Together these used 35 vCPU-minutes."]}}